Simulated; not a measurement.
{"material": "amorphous SiO₂/largely crystalline HfO₂ with an oxide layer of 75% Ta and 25% Mg", "family": "dipole layers between amorphous silica and largely crystalline hafnia", "design": {"dopant": "Mg", "codopant": "Ta", "share": 75}, "added_cations_1e14_per_cm2": {"Mg": 1.81, "Ta": 5.44}, "method": "Learned potentials made this structure. NEP89 quenched the two films, and PET-MAD relaxed them, and then, with every mass set to 25 u, melted the middle of the stack at 5000 K, held it at 3200 K for 4.5 ps, cooled it to 1400 K in 9 ps and then to 100 K, and relaxed it. r²SCAN at 500 eV (PAW, Γ point, dipole correction) then relaxed it for up to 12 steps, towards 0.12 eV/Å. Atoms tagged 0 stayed where the potentials put them, and those tagged 2 moved as one body. The undoped stacks' and crystalline oxides' values were calculated beforehand in the DFT code, with the same PAW files. A threshold shift is the vacuum step of a blank, which is the same stack with a layer of HfO₂, less this stack's.", "check_against_measurements": "This method missed its check: for six elements, differences between mean shifts were 0.32 V off, where 0.25 was allowed and predicting no change gives 0.44. That supports a large change's direction, and not its size. The other quantities are unchecked.", "limits": "There is no silicon channel, gate metal or fixed charge, and the layer was put at the interface by hand. The potentials have no explicit long-range electrostatics. PET-MAD's energies favour large dipoles more than r²SCAN's do, so it probably exaggerates differences between layers. The slab's free faces can set its gap. The melt's height is fixed by an assumed volume for each oxide, which the added thickness mostly repeats.", "note": "This is one small glass. Its step scatters from glass to glass by 0.6 to 1.2 V, depending on the layer, so only the mean of many is a prediction. A state's shares are as the DFT code divides it among the atoms, and another division would give other shares.", "zero_of_the_shifts": "The blank only adds HfO₂ to HfO₂, which should shift nothing, yet its vacuum step lies 0.26 ± 0.05 V from that of the stack with no layer, for an unknown cause. So the zero of these shifts is unsure by about that much, and those from the blank were mostly more negative than the measured ones. This layer's mean shift is negative from the blank and positive from the stack with no layer, so the calculation doesn't show which way it moves a threshold.", "threshold_shift_of_all_cells_V": {"mean": -0.148, "standard_error": 0.067, "cells": 127, "mean_from_the_stack_with_no_layer": 0.116}, "r2SCAN": {"vacuum_step_hafnia_less_silica_eV": -2.029, "slab_gap_eV": 3.349, "highest_filled_state_shares": {"O": 0.94, "Si": 0.03, "Hf": 0.0, "Ta": 0.0, "Mg": 0.02}, "lowest_empty_state_shares": {"O": 0.39, "Si": 0.0, "Hf": 0.42, "Ta": 0.19, "Mg": 0.0}, "threshold_shift_V": 0.403, "largest_force_left_eV_per_angstrom": 0.062, "dopants": {"Mg": {"effective_coordination_number": 4.08, "oxygen_bond_angstrom": 2.023, "share_of_its_oxygens_on_Si": 0.33, "share_of_its_oxygens_on_Hf": 0.67}, "Ta": {"effective_coordination_number": 4.78, "oxygen_bond_angstrom": 1.928, "share_of_its_oxygens_on_Si": 0.23, "share_of_its_oxygens_on_Hf": 0.58}}, "Si_O_Si_bridges": 41, "oxygens_on_one_Si": 14, "O_O_bonds": 0}, "structure_from_the_learned_potentials": {"cell_angstrom": [10.5, 10.5, 29.0], "elements": "O Si O O O O O O O O O O O Si Si Si O O Si Si O O O O Si Si O Si Si O Si O Si O O O O Si O Si Si O O O Si O O O O O Si O O O O O O O Si O Si O Si O O Si Si Si Si O O O O Hf O O O Hf O O O Hf O O Hf O O Hf Hf O O Hf O O O O Hf O O O O Hf Hf O Hf O Hf Hf O Hf O O O Hf O O Hf O O Hf O O O Hf Hf O Hf O O O O Hf Hf O O Hf O O O O O Hf O O Ta O O O O Ta O Mg O O Ta O O O Ta O O O Ta Ta O O Mg O O", "tags": "1001100011101111001100100000111001101100011111010110100111100001110011001211212221112211222111111221212222212112122211212211211122122112211122211111111111111111111111111", "positions_angstrom": [[9.092, 0.504, 10.871], [8.002, 7.991, 5.934], [7.133, 3.147, 7.304], [7.757, 6.633, 9.397], [2.702, 6.368, 10.953], [8.863, 3.274, 5.397], [6.727, 7.056, 5.547], [1.797, 2.548, 8.384], [4.001, 7.896, 14.507], [6.092, 6.47, 13.928], [4.646, 0.962, 13.041], [3.029, 1.208, 6.47], [0.737, 9.518, 11.387], [5.526, 10.389, 12.201], [9.311, 2.447, 13.538], [2.629, 8.429, 13.784], [7.755, 9.486, 5.272], [6.931, 1.698, 5.048], [5.602, 7.981, 14.22], [2.306, 9.916, 11.263], [6.109, 5.636, 7.68], [7.339, 0.576, 7.408], [8.605, 2.658, 12.021], [2.779, 5.827, 8.285], [5.842, 5.8, 6.093], [6.678, 1.872, 8.175], [9.803, 2.257, 7.852], [6.895, 0.259, 5.849], [4.436, 9.171, 9.5], [1.684, 7.249, 13.209], [1.413, 6.202, 11.975], [10.271, 7.116, 8.065], [10.006, 3.238, 6.534], [8.86, 1.104, 14.312], [8.514, 6.244, 14.836], [5.298, 10.439, 5.852], [5.047, 5.563, 9.937], [7.882, 1.49, 11.112], [10.113, 4.796, 6.98], [2.876, 5.554, 6.686], [8.895, 7.682, 8.723], [7.201, 2.023, 9.721], [7.873, 5.244, 12.023], [5.14, 10.112, 10.634], [10.167, 10.0, 10.29], [0.053, 6.177, 11.165], [8.03, 8.326, 7.518], [3.054, 3.929, 10.289], [1.516, 6.285, 6.1], [5.847, 9.004, 12.982], [9.186, 0.144, 15.59], [4.183, 9.732, 8.017], [6.89, 0.734, 12.079], [0.881, 2.665, 5.885], [4.234, 6.1, 5.962], [9.315, 8.761, 9.789], [3.114, 9.349, 12.538], [2.911, 9.054, 10.025], [3.399, 5.439, 9.814], [3.01, 3.944, 6.492], [10.464, 6.344, 6.641], [6.355, 4.455, 5.277], [4.367, 0.51, 7.055], [1.406, 4.714, 12.74], [0.455, 0.408, 9.191], [6.127, 6.458, 9.089], [2.219, 2.569, 6.804], [7.271, 3.165, 5.692], [0.41, 2.025, 9.016], [5.424, 7.919, 9.22], [9.401, 7.14, 5.635], [5.075, 1.674, 7.958], [9.547, 2.126, 18.82], [9.107, 10.115, 23.524], [0.512, 3.368, 16.287], [0.085, 0.536, 16.278], [5.607, 8.651, 22.131], [8.585, 6.785, 19.055], [2.107, 0.874, 21.944], [2.108, 3.4, 22.133], [7.358, 0.908, 23.9], [3.713, 8.417, 18.131], [1.862, 9.414, 14.788], [7.038, 7.57, 20.279], [7.356, 7.533, 22.421], [3.856, 6.159, 23.892], [9.936, 7.412, 17.269], [8.954, 3.826, 19.956], [2.108, 10.116, 23.526], [3.858, 8.967, 23.952], [9.105, 0.869, 21.941], [5.739, 9.333, 20.073], [7.399, 2.504, 20.335], [0.57, 10.181, 19.911], [2.163, 7.063, 18.671], [7.339, 10.356, 20.345], [2.016, 2.925, 11.575], [3.858, 0.909, 23.896], [2.108, 8.649, 22.134], [4.39, 7.612, 20.147], [5.608, 6.125, 21.939], [1.845, 5.491, 19.92], [3.857, 2.284, 22.425], [9.107, 3.394, 22.136], [5.607, 4.868, 23.521], [7.354, 3.719, 23.951], [3.856, 7.535, 22.423], [1.707, 3.649, 14.604], [7.356, 8.967, 23.948], [2.092, 0.255, 16.187], [3.81, 2.106, 20.344], [0.358, 3.716, 23.951], [7.431, 5.149, 19.817], [5.608, 10.118, 23.524], [9.109, 8.646, 22.133], [0.354, 6.157, 23.901], [9.13, 0.262, 19.768], [2.836, 2.014, 15.368], [9.111, 6.118, 21.94], [5.527, 2.428, 19.514], [2.102, 6.123, 21.942], [3.858, 3.718, 23.95], [7.428, 6.838, 17.488], [0.557, 8.451, 18.74], [0.357, 7.529, 22.426], [0.439, 2.463, 13.367], [5.443, 5.907, 19.729], [3.245, 3.172, 13.251], [0.358, 8.966, 23.952], [7.357, 6.16, 23.892], [1.941, 9.345, 17.649], [2.107, 4.867, 23.524], [7.356, 2.281, 22.426], [9.054, 8.928, 18.969], [3.723, 5.117, 20.296], [0.358, 2.281, 22.425], [5.607, 3.401, 22.13], [0.233, 7.1, 20.262], [3.836, 9.896, 19.547], [0.584, 3.67, 20.157], [5.61, 0.875, 21.944], [9.107, 4.866, 23.524], [0.355, 0.906, 23.896], [7.953, 0.149, 16.686], [8.456, 7.582, 16.044], [2.29, 4.269, 18.203], [9.193, 9.085, 15.121], [4.845, 3.717, 15.905], [1.842, 1.56, 18.124], [7.357, 5.007, 13.694], [2.622, 5.112, 15.669], [9.494, 4.594, 11.116], [5.692, 1.138, 15.405], [5.815, 8.876, 18.125], [6.003, 10.337, 16.726], [5.226, 4.075, 18.508], [2.411, 1.034, 11.194], [5.792, 1.03, 18.207], [0.734, 3.011, 18.071], [6.068, 3.55, 13.614], [4.562, 6.427, 17.675], [4.081, 9.884, 16.57], [3.852, 4.779, 17.044], [4.722, 2.408, 14.322], [8.773, 3.766, 14.288], [9.699, 5.026, 18.583], [2.407, 0.648, 19.91], [6.509, 8.552, 15.502], [0.236, 2.955, 10.36]]}, "structure_after_r2SCAN": {"cell_angstrom": [10.5, 10.5, 29.0], "elements": "O Si O O O O O O O O O O O Si Si Si O O Si Si O O O O Si Si O Si Si O Si O Si O O O O Si O Si Si O O O Si O O O O O Si O O O O O O O Si O Si O Si O O Si Si Si Si O O O O Hf O O O Hf O O O Hf O O Hf O O Hf Hf O O Hf O O O O Hf O O O O Hf Hf O Hf O Hf Hf O Hf O O O Hf O O Hf O O Hf O O O Hf Hf O Hf O O O O Hf Hf O O Hf O O O O O Hf O O Ta O O O O Ta O Mg O O Ta O O O Ta O O O Ta Ta O O Mg O O", "tags": "1001100011101111001100100000111001101100011111010110100111100001110011001211212221112211222111111221212222212112122211212211211122122112211122211111111111111111111111111", "positions_angstrom": [[9.111, 0.529, 10.887], [8.002, 7.991, 5.934], [7.133, 3.147, 7.304], [7.76, 6.629, 9.388], [2.671, 6.313, 10.938], [8.863, 3.274, 5.397], [6.727, 7.056, 5.547], [1.797, 2.548, 8.384], [3.871, 7.824, 14.434], [5.963, 6.428, 13.797], [4.586, 0.965, 12.946], [3.029, 1.208, 6.47], [0.712, 9.49, 11.35], [5.482, 10.375, 12.151], [9.203, 2.443, 13.525], [2.507, 8.382, 13.715], [7.755, 9.486, 5.272], [6.931, 1.698, 5.048], [5.463, 7.926, 14.123], [2.277, 9.884, 11.211], [6.109, 5.636, 7.68], [7.339, 0.576, 7.408], [8.53, 2.657, 12.001], [2.779, 5.827, 8.285], [5.842, 5.8, 6.093], [6.678, 1.872, 8.175], [9.803, 2.257, 7.852], [6.895, 0.259, 5.849], [4.418, 9.143, 9.48], [1.572, 7.203, 13.129], [1.337, 6.155, 11.894], [10.271, 7.116, 8.065], [10.006, 3.238, 6.534], [8.682, 1.129, 14.3], [8.396, 6.246, 14.714], [5.298, 10.439, 5.852], [5.045, 5.569, 9.939], [7.854, 1.462, 11.101], [10.113, 4.796, 6.98], [2.876, 5.554, 6.686], [8.895, 7.682, 8.723], [7.188, 2.011, 9.717], [7.798, 5.206, 11.924], [5.098, 10.116, 10.591], [10.144, 10.002, 10.272], [-0.0, 6.138, 11.049], [8.03, 8.326, 7.518], [3.089, 3.894, 10.241], [1.516, 6.285, 6.1], [5.738, 8.973, 12.917], [9.02, 0.096, 15.51], [4.183, 9.732, 8.017], [6.878, 0.667, 12.051], [0.881, 2.665, 5.885], [4.234, 6.1, 5.962], [9.263, 8.782, 9.784], [3.043, 9.331, 12.514], [2.893, 8.992, 9.999], [3.406, 5.421, 9.796], [3.01, 3.944, 6.492], [10.464, 6.344, 6.641], [6.355, 4.455, 5.277], [4.367, 0.51, 7.055], [1.299, 4.649, 12.638], [0.434, 0.387, 9.158], [6.133, 6.453, 9.089], [2.219, 2.569, 6.804], [7.271, 3.165, 5.692], [0.407, 2.006, 8.999], [5.426, 7.912, 9.203], [9.401, 7.14, 5.635], [5.075, 1.674, 7.958], [9.346, 2.09, 18.705], [8.89, 10.06, 23.41], [0.36, 3.311, 16.183], [-0.08, 0.465, 16.205], [5.39, 8.597, 22.016], [8.388, 6.742, 18.934], [1.89, 0.82, 21.83], [1.891, 3.345, 22.018], [7.141, 0.854, 23.786], [3.515, 8.37, 18.033], [1.715, 9.35, 14.718], [6.827, 7.523, 20.175], [7.139, 7.478, 22.306], [3.638, 6.105, 23.777], [9.774, 7.416, 17.15], [8.742, 3.784, 19.84], [1.891, 10.062, 23.411], [3.641, 8.913, 23.837], [8.888, 0.814, 21.827], [5.535, 9.292, 19.98], [7.186, 2.472, 20.225], [0.354, 10.156, 19.795], [1.965, 7.026, 18.567], [7.12, 10.34, 20.233], [2.02, 2.897, 11.488], [3.64, 0.854, 23.781], [1.89, 8.595, 22.019], [4.183, 7.57, 20.036], [5.391, 6.071, 21.825], [1.628, 5.451, 19.802], [3.64, 2.23, 22.31], [8.89, 3.34, 22.021], [5.39, 4.814, 23.406], [7.137, 3.664, 23.836], [3.639, 7.481, 22.308], [1.582, 3.601, 14.524], [7.139, 8.912, 23.833], [1.939, 0.212, 16.093], [3.595, 2.056, 20.237], [0.142, 3.661, 23.836], [7.228, 5.113, 19.691], [5.391, 10.063, 23.41], [8.892, 8.592, 22.018], [0.138, 6.102, 23.786], [8.912, 0.214, 19.641], [2.712, 1.96, 15.278], [8.894, 6.064, 21.825], [5.316, 2.362, 19.416], [1.884, 6.069, 21.827], [3.641, 3.664, 23.836], [7.271, 6.81, 17.355], [0.363, 8.414, 18.629], [0.14, 7.475, 22.311], [0.323, 2.406, 13.352], [5.233, 5.857, 19.635], [3.158, 3.16, 13.196], [0.141, 8.911, 23.838], [7.14, 6.105, 23.778], [1.763, 9.324, 17.57], [1.89, 4.813, 23.409], [7.139, 2.227, 22.312], [8.848, 8.872, 18.887], [3.5, 5.085, 20.187], [0.141, 2.226, 22.31], [5.39, 3.347, 22.016], [0.026, 7.053, 20.153], [3.638, 9.858, 19.45], [0.366, 3.621, 20.061], [5.393, 0.821, 21.829], [8.89, 4.812, 23.41], [0.138, 0.852, 23.782], [7.796, 0.029, 16.621], [8.292, 7.58, 15.916], [2.071, 4.237, 18.101], [9.029, 9.067, 14.96], [4.683, 3.703, 15.823], [1.675, 1.526, 18.017], [7.253, 4.983, 13.586], [2.442, 5.093, 15.594], [9.458, 4.541, 11.074], [5.552, 1.087, 15.335], [5.622, 8.823, 18.042], [5.826, 10.265, 16.639], [5.009, 4.019, 18.435], [2.388, 0.999, 11.111], [5.593, 0.985, 18.096], [0.541, 2.953, 17.965], [5.984, 3.502, 13.551], [4.381, 6.386, 17.582], [3.909, 9.818, 16.462], [3.665, 4.743, 16.965], [4.622, 2.384, 14.254], [8.683, 3.788, 14.244], [9.51, 4.993, 18.477], [2.2, 0.602, 19.797], [6.346, 8.503, 15.417], [0.219, 2.931, 10.342]]}, "run_times": ["melt and quench of 2 cells with the learned potential PET-MAD, 64 runs (169 atoms): 2,224 to 4,476 s each on 4 vCPUs (AMD EPYC, Intel Xeon).", "r²SCAN relaxation, 128 runs (169 atoms): 119 to 1,225 s each on 16 vCPUs (AMD EPYC, Intel Xeon).", "HSE06 single point, 4 runs (169 atoms): 440 to 830 s each on 16 vCPUs (AMD EPYC, Intel Xeon)."]}